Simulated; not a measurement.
{"formula": "Ba3Mg4Zn4", "space_group": "I-43m", "property": "relaxed structure and formation energy", "method": {"name": "r²SCAN", "program": "dft", "known_error": "On alloys and other crystals with few anions or none in our tests, it missed measured formation enthalpies by 0.05 eV per atom and volumes by 1.5% on average. Its competing phases and elements may have used any of our builds. Put on one zero, their energies agreed within 0.13 meV per atom in nine of ten, but about one magnetic run in fifty ended in another state."}, "notes": ["A learned potential took the relaxation's first steps, and DFT finished it. No distortion of lower symmetry was looked for, except any that an order of spins or orbitals brings, so the crystal may be unstable against one.", "The states at the Fermi level are averaged over about 0.1 eV.", "The formation energy is relative to bcc Ba, hcp Mg and hcp Zn."], "structure": {"cell": {"a": 8.637}, "sites": [["Ba", "6b", 0, 0.5, 0.5], ["Mg", "8c", 0.1301, 0.1301, 0.1301], ["Zn", "8c", 0.3102, 0.3102, 0.3102]], "relaxed_in": "r²SCAN", "before_relaxation": {"source": "a calculated one from the Alexandria database", "space_group": "I-43m", "cell": {"a": 8.688}, "sites": [["Ba", "6b", 0, 0.5, 0.5], ["Mg", "8c", 0.1296, 0.1296, 0.1296], ["Zn", "8c", 0.3088, 0.3088, 0.3088]]}}, "values": {"formation_energy_eV_per_atom": null, "energy_above_hull_meV_per_atom": null, "cohesive_energy_eV_per_atom": 1.81, "band_gap_eV": 0.0, "states_at_fermi_level_per_eV_per_atom": 0.83, "unenhanced_sommerfeld_coefficient_mJ_per_K2_per_mol_of_atoms": 1.96, "density_g_per_cm3": 3.97, "volume_Å3_per_atom": 29.29, "magnetic_order": "antiferromagnetic", "kind_of_order_is_decided_in_this_method": false, "net_moment_μB_per_formula_unit": 0.0, "dimensions_of_bonding": 3, "is_polar": false, "nearest_neighbours_Å": {"Mg–Zn": 2.69, "Ba–Zn": 3.54}, "neighbours": {"Ba": "8 Zn (4 at 3.54 and 4 at 4.13 Å), 4 Mg at 3.57 Å and 4 Ba at 4.32 Å", "Mg": "4 Zn (1 at 2.69 and 3 at 2.86 Å), 3 Mg at 3.18 Å and 3 Ba at 3.57 Å", "Zn": "4 Mg (1 at 2.69 and 3 at 2.86 Å) and 6 Ba (3 at 3.54 and 3 at 4.13 Å)"}, "lowest_mixture_of_other_formulas": [{"formula": "BaMg2", "space_group": "P6_3/mmc", "share_of_atoms": 0.545, "formation_energy_eV_per_atom": null, "structure_is_from": "the Materials Project"}, {"formula": "BaZn5", "space_group": "Cmcm", "share_of_atoms": 0.39, "formation_energy_eV_per_atom": -0.26, "structure_is_from": "the Materials Project"}, {"formula": "Ba2Zn3", "space_group": "Immm", "share_of_atoms": 0.065, "formation_energy_eV_per_atom": null, "structure_is_from": "Alexandria"}], "energy_above_that_mixture_meV_per_atom": null}, "notes_on_the_results": {"notes": ["The hull is built from a list of measured and predicted phases of these elements, in the same method. Most of those were relaxed by a learned potential and then loosely by DFT, which in a few left the potential's cell as it was. Unlike the crystal, the competing phases and elements weren't searched for opposed orders of spins that no one atom holds, which could lower some of them.", "Another structure of this formula, one from Alexandria in space group Immm, lies 11 meV per atom below the crystal. That structure has 28.4 Å³ per atom, and is listed with 11 atoms in its primitive cell. On its own mesh of k-points, that structure's gap is zero in r²SCAN.", "The magnetic order is undecided, since the lowest states are too close to rank with confidence. Each spin is spread over several atoms or lies between them. The spin density's absolute value adds up to 1.81 μB per formula unit, and the moments within atomic spheres, without their signs, to 0.41. The state that counts as parallel spins has a net moment of 1.08 μB per formula unit. DFT often gives a metal weak moments that the real one lacks, so this one's may not be real."]}, "run_times": {"relaxation_and_ground_state": ["The learned potential PET-MAD, first guess at the structure, which DFT may not use (11 atoms): 9 s on 4 vCPUs (Intel Xeon).", "r²SCAN single point, 9 runs: from 7 s (11 atoms, 5×5×5 k-mesh, light settings) to 46 s (22 atoms, 54 k-points, spin-polarised, light settings) on 4 vCPUs (Intel Xeon), summing to 3.2 min.", "r²SCAN single point (22 atoms, 54 k-points, spin-polarised, light settings): 33 s on 16 vCPUs (Intel Xeon).", "r²SCAN relaxation, 2 runs (11 atoms, 5×5×5 k-mesh, spin-polarised, 5 steps): 15 to 16 s each on 16 vCPUs (Intel Xeon).", "r²SCAN single point, 15 runs (spin-polarised): from 11 s (11 atoms, 4×4×4 k-mesh, light settings) to 11 min (22 atoms, 500 k-points) on 4 vCPUs (Intel Xeon), summing to 63 min.", "r²SCAN single point with band energies (22 atoms, 128 k-points, bands at 36 k-points, spin-polarised): 3.6 min on 4 vCPUs (Intel Xeon).", "Together these used 5.0 vCPU-hours."]}}